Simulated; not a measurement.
{"formula": "Y4PdIn12", "space_group": "Im-3m", "property": "orbital make-up of the electronic states", "method": {"name": "r²SCAN, with Löwdin's projections of the states", "program": "our DFT code", "known_error": "In our tests on 61 crystals, our DFT code and VASP agreed within 0.05 eV on a centre and 1 point on a share nine times in ten, but another choice of orbitals often changes a share by 10 to 60% of itself, and typically moves a centre by 0.1 eV, or by 0.3 for an early metal's d and 0.7 for a metal's p."}, "notes": ["Our DFT code projects the states on free atoms' orbitals, made orthogonal by Löwdin's method, and our own script averages over energy, so counts and shares are approximate.", "A shell's centre is the mean energy of the middle 80% of its filled states, over all its element's atoms, and its marks are the means around their 10% and 90% points. Its count includes its share of the bonds, so a formally empty shell has one too.", "Energies are from the Fermi level, and states are counted down to −12 eV, or −17 for Y 4d, In 5s and In 5p. A shell may have gaps between its marks, so its centre is a mean and needn't be a level. Weight in a distant band can pull a mark far out, and the centre too.", "Densities of states are of both spins, and are converged to about 5%, except beside narrow peaks and in dips. Those at the Fermi level are averaged over about 0.1 eV, so beside a steep edge they take in its tail.", "The rest of the states lies in shells that aren't named, such as most elements' outer s, or in no orbital, as between the atoms. Most metals' empty p shells aren't projected on, so their neighbours' counts and shares take in part of that weight.", "The d shell of Y is wide enough to take in part of the neighbours' states, so its weight in the filled states and at the Fermi level can be too high.", "These states are calculated without spin–orbit coupling, which would split In 5p."], "structure": {"cell": {"a": 9.357}, "sites": [["Y", "8c", 0.25, 0.25, 0.25], ["Pd", "2a", 0, 0, 0], ["In", "12d", 0.25, 0, 0.5], ["In", "12e", 0.2844, 0, 0]], "relaxed_in": "r²SCAN", "starting_structure": "a calculated one from the Alexandria database"}, "values": {"filled_shells": {"Y 4d": {"electrons_per_atom": 2.2, "centre_eV": -2.26, "lower_mark_eV": -6.1, "upper_mark_eV": -0.5}, "Pd 4d": {"electrons_per_atom": 9.3, "centre_eV": -3.81, "lower_mark_eV": -5.0, "upper_mark_eV": -2.5}, "In 5s": {"electrons_per_atom": 1.1, "centre_eV": -5.79, "lower_mark_eV": -8.9, "upper_mark_eV": -1.9}, "In 5p": {"electrons_per_atom": 2.0, "centre_eV": -3.27, "lower_mark_eV": -7.4, "upper_mark_eV": -0.9}}, "states_at_the_fermi_level_per_eV_per_atom": 0.22, "mean_states_per_eV_per_atom_in_ranges_from_the_fermi_level": {"−1.5 to 0 eV": 0.44, "−0.3 to 0 eV": 0.25, "0 to 0.3 eV": 0.35, "0 to 1.5 eV": 0.44}, "shares_at_the_fermi_level_percent": {"In 5p": 41, "Y 4d": 35, "In 5s": 18, "Pd 4d": 2, "the rest": 4}, "states_at_the_fermi_level_per_eV_per_atom_of_its_element": {"Y 4d": 0.32, "Pd 4d": 0.079, "In 5s": 0.054, "In 5p": 0.13}}, "ground_state": {"method": "r²SCAN", "program": "our DFT code", "energy_above_hull_meV_per_atom": 34, "magnetic_order": "none"}, "notes_on_the_results": {"notes": ["Within 1.5 eV of the Fermi level the density of states, per eV and atom and averaged over about 0.1 eV, is highest (0.69) at −1.45 eV. Within 1.5 eV of the Fermi level it is lowest (0.19) at −0.05 eV."]}, "run_times": {"this_property": ["Our DFT code, r²SCAN single point with density of states (17 atoms, 6×6×6 k-mesh, 10×10×10 k-mesh for the density of states): 36 s on 16 vCPUs (Intel Xeon)."]}}